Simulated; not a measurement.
{"material": "amorphous ZrO₂", "defect": "P in place of O", "method": "These results are calculated by density functional theory, in the hybrid HSE06 unless a key names another functional. The film is modelled by 6 periodic cells, with no surface, which were chosen from 12 for a low energy and a wide gap. First the learned potential PET-MAD-S 1.6 quenched them from the melt at about 70 K/ps, with springs to keep hot anions from pairing. r²SCAN then aged each by keeping whichever of over 100 local disturbances lowered it, and r²SCAN+rVV10 relaxed it to zero stress. Plain r²SCAN then relaxed its atoms once more. Each site is a random O atom of a cell. The film only relaxes about the defect, and isn't melted or annealed with it, so an impurity that was there during growth may be bonded otherwise. Our plane-wave PAW DFT code relaxed each charge at fixed volume and spin, first in r²SCAN (500 eV) from distorted starts and from the neighbouring charges' structures, and then in HSE06 (450 eV) from the best of those, at Γ. Spin–orbit coupling and zero-point motion are left out. Charged cells have Kumagai and Oba's correction, and vertical levels that of Gake et al., both in our own code, with the film's dielectric constants from perturbation theory in r²SCAN, at Γ in one to three of its cells.", "known_error": "In our tests, mostly on vacancies, H and main-group guests in oxides and nitrides, a site's thermodynamic level in HSE06 moved by 0.05 eV in VASP at the same structures (root mean square), by 0.2 in a cell four times as large, and by 0.2 with 60% more starts, which moved a mean of six sites by 0.1. Most hardly moved, and a few by 1 eV or more. Those starts moved HSE06's vertical levels by 0.4 eV, and formation energies in both HSE06 and r²SCAN by 0.2, apart from two sites in Si₃N₄. Where we compared them, HSE06's gaps of such cells lay from about 1.5 eV under measured ones (SiO₂ and AlN) to about 1 over (Nb₂O₅), so whether a level near an edge is in a real film's gap isn't settled.", "check_against_measurements": "In HSE06, eleven vertical levels in amorphous oxides were 0.9 eV from measured absorption, photoemission and detrapping energies (root mean square), which misses our bar of 0.6, though an absorption also has the attraction that these leave out. The error in a change was 1.2 eV, against 2.1 for predicting none. HSE06's thermodynamic levels in two silicate glasses failed against redox potentials in melts: under 80% of pairs were in order, and changes were worse than predicting none. A melt compensates each charge and these cells don't, and the errors follow the defect's charge, by about 1 eV for each unit.", "definitions": "A level is the Fermi level at which two relaxed charges are equal in energy, whatever barrier lies between them. A vertical level keeps the atoms of its first charge, and has no attraction between electron and hole. Each method's edges are its own highest filled and lowest empty levels of the same cell with nothing added. They can be tail states, and they and the film's own traps can lie on the miscoordinated atoms that a fast quench leaves. U is the level at which a charge gains an electron less that at which it loses one. It is given only at sites where every carrier is on or beside the defect, so its mean needn't be the difference of the mean levels. A carrier counts as spread if under about half of it lies in a sphere of 15 atoms' volume. So small a cell can't hold a shallow, hydrogen-like state. A state with no unpaired electron is spin-restricted. Each method has its own state of each charge, which is the lowest that it found, except that one with a spread carrier has to be 0.7 eV lower to count, and one with a carrier trapped elsewhere 0.5 eV. Charges that weren't tried can be lower, as the film itself can trap further carriers. A bond is any contact within 0.45 Å of the covalent radii's sum that no third atom bridges at over 80°. Formation energies have the Fermi level at the method's own valence edge, and exchange atoms with black P and O₂ molecules. They leave out what the glass itself gained, where undoing the defect shows a gain. An atom's spin or share is that in its Voronoi cell.", "charges_tried": ["+1", "0", "−1"], "site": "5 of 6", "place_angstrom": [1.6, 7.66, 1.62], "bonds_of_the_O_that_was_there_in_r2scan": "Zr at 2.10, Zr at 2.15, Zr at 2.16, Zr at 2.31 Å", "the_host_cells_atoms_by_number_of_bonds_in_r2scan": {"O": {"2": 2, "3": 42, "4": 27, "5": 1}, "Zr": {"5": 1, "6": 13, "7": 16, "8": 6}}, "structure_before_relaxing_made_from_the_r2scan_host": {"lattice_angstrom": [[11.204, 0.225, 0.148], [0.222, 10.818, -0.21], [0.147, -0.21, 11.094]], "positions_angstrom": {"O1": [10.89, 10.2, 6.5], "O2": [0.36, 4.47, 8.98], "O3": [2.7, 1.7, 4.26], "O4": [1.97, 10.28, 7.81], "O5": [10.08, 2.82, 10.54], "O6": [5.48, 2.83, 4.78], "O7": [5.04, 0.45, 3.21], "O8": [6.17, 8.89, 4.09], "O9": [1.92, 9.09, 10.5], "O10": [4.14, 3.15, 9.76], "O11": [0.84, 1.11, 2.37], "O12": [7.77, 1.85, 2.73], "O13": [2.63, 1.55, 0.39], "O14": [1.19, 3.8, 0.32], "O15": [4.67, 7.08, 9.78], "O16": [3.24, 2.9, 6.46], "O17": [1.28, 7.68, 4.29], "O18": [2.52, 5.21, 7.84], "O19": [7.47, 0.06, 6.06], "O20": [2.7, 5.44, 1.47], "O21": [10.28, 1.81, 4.56], "O22": [6.87, 7.38, 0.7], "O23": [0.3, 4.13, 6.04], "O24": [10.19, 2.56, 7.76], "O25": [10.8, 9.93, 1.43], "O26": [4.38, 7.54, 1.71], "O27": [7.12, 6.85, 3.22], "O28": [11.03, 7.25, 10.78], "O29": [4.79, 0.23, 5.97], "O30": [9.69, 4.94, 4.52], "O31": [9.7, 10.87, 9.05], "O32": [9.7, 5.46, 0.85], "O33": [10.07, 2.91, 2.05], "O34": [9.14, 7.84, 1.9], "O35": [2.51, 10.11, 5.38], "O36": [2.15, 5.13, 4.26], "O37": [9.0, 8.88, 10.55], "O38": [9.23, 0.97, 0.76], "O39": [6.36, 2.26, 7.9], "O40": [8.51, 8.19, 6.68], "O41": [6.8, 10.05, 9.03], "O42": [8.43, 10.26, 3.4], "O43": [9.81, 7.74, 4.38], "O44": [4.18, 0.34, 8.48], "O45": [7.2, 5.64, 5.64], "O46": [0.42, 6.78, 6.59], "O47": [3.89, 7.79, 4.62], "O48": [4.35, 9.53, 10.66], "O49": [1.83, 1.82, 8.64], "O50": [10.95, 10.18, 3.94], "O51": [2.91, 10.03, 2.82], "O52": [8.48, 4.42, 7.31], "O53": [7.82, 2.66, 5.45], "O54": [4.72, 5.53, 3.45], "O55": [4.66, 5.13, 5.95], "O56": [5.74, 7.42, 6.9], "O57": [7.32, 7.23, 9.29], "O58": [0.99, 1.46, 6.32], "O59": [2.79, 7.69, 7.61], "O60": [0.53, 0.34, 10.2], "O61": [7.14, 1.96, 10.75], "O62": [0.31, 8.46, 8.47], "O63": [6.81, 9.99, 0.74], "O64": [9.6, 6.25, 8.82], "O65": [7.54, 4.67, 2.09], "O66": [2.15, 6.25, 10.26], "O67": [5.98, 4.94, 8.21], "O68": [3.77, 3.03, 2.38], "O69": [11.19, 6.23, 2.79], "O70": [7.97, 4.44, 10.28], "O71": [5.27, 4.54, 0.44], "Zr72": [6.42, 3.89, 6.37], "Zr73": [3.07, 7.94, 0.08], "Zr74": [6.74, 1.24, 4.27], "Zr75": [5.82, 5.89, 1.76], "Zr76": [6.13, 8.51, 10.31], "Zr77": [9.62, 4.12, 9.04], "Zr78": [8.42, 3.24, 0.89], "Zr79": [3.2, 1.03, 2.34], "Zr80": [0.26, 2.06, 0.53], "Zr81": [7.96, 0.06, 10.62], "Zr82": [11.11, 0.8, 8.26], "Zr83": [11.08, 8.49, 2.81], "Zr84": [0.84, 6.49, 8.65], "Zr85": [8.92, 6.85, 10.73], "Zr86": [10.99, 9.47, 10.43], "Zr87": [6.07, 3.49, 9.68], "Zr88": [9.68, 0.8, 2.75], "Zr89": [4.27, 6.28, 7.85], "Zr90": [3.67, 3.69, 4.51], "Zr91": [6.09, 0.3, 7.6], "Zr92": [0.67, 5.75, 0.69], "Zr93": [7.34, 8.83, 2.36], "Zr94": [0.93, 0.61, 4.47], "Zr95": [1.55, 3.49, 7.53], "Zr96": [9.26, 9.5, 5.44], "Zr97": [7.84, 6.55, 7.5], "Zr98": [3.29, 3.73, 0.51], "Zr99": [2.96, 0.88, 6.88], "Zr100": [2.69, -0.08, 9.9], "Zr101": [9.7, 3.31, 5.79], "Zr102": [1.42, 8.63, 6.53], "Zr103": [9.01, 5.92, 2.86], "Zr104": [5.75, 6.85, 4.9], "Zr105": [2.85, 6.77, 3.14], "Zr106": [4.32, 9.78, 4.24], "Zr107": [0.25, 5.83, 4.84], "P108": [1.6, 7.66, 1.62]}}, "gap_in_hse06_ev": 5.26, "gap_in_r2scan_ev": 4.09, "levels": [{"charges": "+1/0", "above_valence_edge_in_hse06_ev": 3.96, "below_conduction_edge_in_hse06_ev": 1.3, "above_valence_edge_in_r2scan_ev": 3.16}, {"charges": "0/−1", "above_valence_edge_in_hse06_ev": 2.9, "below_conduction_edge_in_hse06_ev": 2.36, "above_valence_edge_in_r2scan_ev": 2.13}, {"charges": "+1/−1", "above_valence_edge_in_hse06_ev": 3.43, "below_conduction_edge_in_hse06_ev": 1.83, "above_valence_edge_in_r2scan_ev": 2.65}], "vertical_levels": [{"from_charge": "0", "to_charge": "+1", "above_valence_edge_in_hse06_ev": 2.61, "below_conduction_edge_in_hse06_ev": 2.65}, {"from_charge": "0", "to_charge": "−1", "above_valence_edge_in_hse06_ev": 4.35, "below_conduction_edge_in_hse06_ev": 0.91}, {"from_charge": "−1", "to_charge": "0", "above_valence_edge_in_hse06_ev": 1.66, "below_conduction_edge_in_hse06_ev": 3.6}], "u_by_charge_in_hse06_ev": {"0": -1.06}, "states_in_hse06": [{"charge": "+1", "unpaired_electrons": 0, "carriers": "on or beside the defect", "lowest_of_the_charges_tried_at_fermi_levels": "below 3.43 eV", "formation_energy_in_r2scan_ev": 5.04, "correction_included_in_hse06_ev": 0.14, "bonds_of_the_added_P": "O at 1.74, Zr at 2.63, Zr at 2.77, Zr at 3.11 Å", "new_bonds_between_anions": ["O51–P108 at 1.74 Å"], "other_minima": [{"uncorrected_energy_over_this_in_hse06_ev": 0.09, "unpaired_electrons": 0}, {"uncorrected_energy_over_this_in_hse06_ev": 1.05, "unpaired_electrons": 2}], "unpaired_electrons_tried_in_either_method": [0, 2], "starts": {"HSE06": 3, "r²SCAN": 20}, "largest_force_ev_per_angstrom": 0.027, "relaxed_positions_of_atoms_that_moved_over_0.15_angstrom": {"O4": [1.96, 10.32, 7.98], "O7": [4.91, 0.39, 3.3], "O9": [1.91, 8.8, 10.47], "O15": [4.77, 6.91, 9.73], "O17": [1.35, 7.66, 4.05], "O20": [2.6, 5.74, 1.3], "O25": [10.52, 10.01, 1.41], "O26": [4.53, 7.39, 1.66], "O30": [9.79, 5.0, 4.41], "O35": [2.56, 10.15, 5.57], "O38": [9.09, 1.11, 0.82], "O44": [4.16, 0.37, 8.63], "O46": [0.52, 6.87, 6.49], "O48": [4.39, 9.31, 10.48], "O49": [1.71, 1.89, 8.7], "O51": [2.71, 10.04, 3.18], "O60": [0.58, 0.24, 10.36], "O66": [2.07, 6.14, 10.17], "O69": [11.26, 6.4, 2.56], "Zr73": [3.2, 7.64, -0.01], "Zr92": [0.56, 5.63, 0.5], "Zr99": [2.95, 0.9, 7.07], "Zr100": [2.71, -0.23, 10.09], "Zr102": [1.44, 8.73, 6.67], "Zr106": [4.37, 9.8, 4.41], "P108": [2.18, 9.39, 1.66]}}, {"charge": "0", "unpaired_electrons": 1, "carriers": "on or beside the defect", "formation_energy_in_r2scan_ev": 8.2, "bonds_of_the_added_P": "O at 1.77, Zr at 2.51, Zr at 2.54, Zr at 2.66, Zr at 3.16 Å", "new_bonds_between_anions": ["O51–P108 at 1.77 Å"], "atoms_with_most_spin": [{"atom": "P108", "spin": 0.26}, {"atom": "Zr92", "spin": 0.13, "from_the_added_atom_angstrom": 3.7, "bonds": "O at 1.99, O at 2.04, O at 2.06, O at 2.13, O at 2.20, O at 2.25 Å"}], "other_minima": [{"uncorrected_energy_over_this_in_hse06_ev": 0.1, "unpaired_electrons": 1}], "unpaired_electrons_tried_in_either_method": [1], "starts": {"HSE06": 2, "r²SCAN": 21}, "largest_force_ev_per_angstrom": 0.028, "relaxed_positions_of_atoms_that_moved_over_0.15_angstrom": {"O1": [10.81, 10.16, 6.66], "O3": [2.73, 1.73, 3.99], "O7": [5.22, 0.37, 3.24], "O9": [2.43, 9.03, 10.21], "O10": [4.23, 2.71, 10.06], "O11": [0.47, 1.03, 2.35], "O13": [2.34, 1.63, 0.5], "O14": [1.2, 3.85, 0.5], "O15": [4.64, 7.44, 9.55], "O17": [1.31, 7.6, 4.54], "O18": [2.56, 5.08, 7.76], "O20": [2.73, 5.83, 1.46], "O22": [7.19, 7.3, 0.68], "O24": [10.37, 2.69, 7.72], "O25": [10.56, 9.93, 1.52], "O26": [4.91, 7.77, 1.12], "O28": [11.21, 7.19, 10.69], "O31": [9.4, 11.34, 8.74], "O32": [9.72, 5.6, 0.74], "O33": [10.02, 3.16, 2.04], "O37": [9.46, 9.06, 10.39], "O38": [9.25, 1.15, 0.79], "O43": [9.85, 7.79, 4.54], "O46": [0.27, 6.77, 6.67], "O48": [4.54, 10.41, 11.12], "O50": [10.97, 10.25, 4.09], "O51": [3.01, 10.18, 2.64], "O54": [4.77, 5.74, 3.29], "O57": [7.36, 7.46, 9.36], "O59": [2.7, 7.56, 7.5], "O62": [0.44, 8.43, 8.56], "O63": [7.09, 9.89, 0.77], "O66": [2.25, 5.94, 10.23], "O68": [4.0, 3.0, 2.14], "O69": [11.29, 6.35, 2.8], "O70": [7.92, 4.23, 10.24], "O71": [5.09, 4.88, 0.15], "Zr73": [3.17, 7.58, 0.04], "Zr75": [5.94, 5.93, 1.61], "Zr76": [6.12, 8.52, 10.51], "Zr79": [3.78, 0.92, 1.87], "Zr81": [8.16, 0.04, 10.52], "Zr83": [10.99, 8.57, 2.97], "Zr84": [1.0, 6.46, 8.58], "Zr85": [9.07, 7.11, 10.65], "Zr86": [11.55, 9.28, 10.75], "Zr90": [3.61, 3.51, 4.5], "Zr94": [0.97, 0.72, 4.34], "Zr100": [2.77, 0.12, 9.94], "Zr103": [9.05, 5.84, 2.73], "Zr105": [2.83, 6.68, 3.39], "P108": [2.13, 8.81, 1.96]}}, {"charge": "−1", "unpaired_electrons": 0, "lowest_of_the_charges_tried_at_fermi_levels": "above 3.43 eV", "formation_energy_in_r2scan_ev": 10.33, "correction_included_in_hse06_ev": -0.05, "bonds_of_the_added_P": "Zr at 2.43, Zr at 2.44, Zr at 2.60, Zr at 2.70, Zr at 3.04 Å", "unpaired_electrons_tried_in_either_method": [0], "starts": {"HSE06": 1, "r²SCAN": 13}, "largest_force_ev_per_angstrom": 0.041, "relaxed_positions_of_atoms_that_moved_over_0.15_angstrom": {"O1": [10.8, 10.14, 6.68], "O3": [2.5, 2.12, 4.08], "O7": [5.33, 0.32, 3.2], "O9": [2.45, 8.94, 10.15], "O10": [4.23, 2.73, 9.98], "O11": [0.45, 1.0, 2.28], "O13": [2.39, 1.56, 0.45], "O14": [1.19, 3.84, 0.51], "O15": [4.68, 7.42, 9.51], "O17": [1.25, 7.65, 4.47], "O20": [2.78, 5.67, 1.46], "O22": [7.13, 7.3, 0.68], "O24": [10.36, 2.67, 7.71], "O25": [10.43, 9.91, 1.54], "O26": [4.85, 7.73, 1.18], "O28": [11.18, 7.13, 10.66], "O31": [9.4, 11.33, 8.73], "O32": [9.7, 5.57, 0.74], "O33": [10.02, 3.17, 2.02], "O37": [9.45, 9.02, 10.4], "O38": [9.24, 1.16, 0.78], "O40": [8.38, 8.22, 6.78], "O42": [8.45, 10.2, 3.56], "O43": [9.8, 7.78, 4.62], "O46": [0.28, 6.79, 6.66], "O47": [3.91, 7.87, 4.49], "O48": [4.59, 10.26, 11.03], "O50": [10.96, 10.27, 4.1], "O51": [3.07, 10.56, 2.81], "O54": [4.73, 5.68, 3.32], "O57": [7.34, 7.46, 9.36], "O59": [2.71, 7.57, 7.47], "O60": [0.49, 0.16, 10.25], "O62": [0.44, 8.41, 8.57], "O63": [7.08, 9.89, 0.78], "O64": [9.43, 6.22, 8.84], "O65": [7.48, 4.61, 1.95], "O66": [2.25, 5.89, 10.21], "O68": [4.12, 2.87, 2.02], "O70": [7.93, 4.24, 10.23], "O71": [5.09, 4.88, 0.13], "Zr73": [3.23, 7.47, -0.04], "Zr76": [6.11, 8.55, 10.52], "Zr79": [3.91, 0.83, 1.77], "Zr81": [8.18, 0.02, 10.52], "Zr83": [10.86, 8.58, 3.03], "Zr84": [0.98, 6.45, 8.57], "Zr85": [9.03, 7.07, 10.65], "Zr86": [11.56, 9.21, 10.8], "Zr94": [1.07, 0.73, 4.25], "Zr96": [9.21, 9.53, 5.6], "Zr103": [9.02, 5.78, 2.73], "Zr105": [2.77, 6.72, 3.3], "P108": [1.75, 8.44, 1.64]}}]}